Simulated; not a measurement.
{"formula": "Ce3CI5", "space_group": "P-1", "property": "effective masses", "method": {"name": "r²SCAN+U without spin–orbit coupling or phonons, as the bare bands' conductivity masses, averaged over each edge's carriers at 300 K", "program": "The DFT code and BoltzTraP2 26.3.1", "known_error": "We have no test on magnets or on bands as narrow as its electrons', whose masses depend strongly on the functional and the U, and whose real carriers often hop as small polarons."}, "notes": ["A carrier's mass is the harmonic mean over directions.", "The distance to the next band is the least at one k-point, among the states within 0.1 eV of the edge.", "Spin–orbit coupling on its heavy atoms can change the masses markedly.", "The moments are held in their order, which a real crystal may have lost at 300 K. Another order, even of nearly the same energy, can halve or double a heavy mass.", "These masses can depend strongly on the U, and with the same U two codes differed by a quarter in one of our tests. Real carriers in such a crystal may hop as small polarons, which are left out.", "Coordinates of k are in the reciprocal axes of the conventional cell.", "The remaining notes are on the crystal's structure and ground state.", "In our tests on UO₂, CeO₂ and CeF₃, the gap in r²SCAN+U was about 1 to 3 eV too narrow (against the measured gaps in Chen and Kaltsoyannis, J. Phys. Chem. C 126, 11426, 2022; Lukens et al., Chemical Science, 2023; and Itoh et al., Journal of Luminescence, 2009).", "r²SCAN+U can choose the wrong magnetic order, or give one to a crystal that really has none."], "caution": "Some of these results are doubtful; see the notes after them.", "values": {"electron_mass_mₑ": 5.3, "electron_masses_by_direction_mₑ": {"at 19° from the normal to the bc plane": 3.1, "at 14° from b": 4.5, "normal to the ab plane": 45}, "electron_density_of_states_mass_mₑ": 5.2, "effective_density_of_conduction_states_at_300_K_per_cm3": 3e+20, "conduction_bottom_at": "zone-boundary point k = (0.5, 0, 0)", "distance_to_the_next_conduction_band_of_its_spin_eV": 0.02, "hole_mass_mₑ": 2.2, "hole_masses_by_direction_mₑ": {"at 10° from b": 0.98, "at 13° from [10−1]": 4.5, "at 25° from [111]": 6.7}, "hole_density_of_states_mass_mₑ": 2.6, "effective_density_of_valence_states_at_300_K_per_cm3": 1.1e+20, "valence_top_at": "zone-boundary point k = (0.5, −0.5, 0)", "distance_to_the_next_valence_band_of_its_spin_eV": 1.14}, "structure": {"cell": {"a": 8.004, "b": 9.737, "c": 9.811, "alpha": 107.45, "beta": 97, "gamma": 104.77}, "sites": [["Ce", "2i", 0.0301, 0.2313, 0.424], ["Ce", "2i", 0.1071, 0.5423, 0.2756], ["Ce", "2i", 0.3758, 0.6364, 0.6833], ["C", "2i", 0.0874, 0.5305, 0.5416], ["I", "2i", 0.0891, 0.8744, 0.3164], ["I", "2i", 0.19, 0.2314, 0.1414], ["I", "2i", 0.2575, 0.587, 0.9667], ["I", "2i", 0.3487, 0.9628, 0.7774], ["I", "2i", 0.4558, 0.3075, 0.5925]], "relaxed_in": "r²SCAN+U (U = 1 eV on Ce)", "starting_structure": "a calculated one from the Materials Project"}, "ground_state": {"method": "r²SCAN+U", "program": "dft", "energy_above_hull_meV_per_atom": 0, "magnetic_order": "antiferromagnetic", "kind_of_order_is_decided_in_this_method": false}, "notes_on_the_results": {"notes": ["HSE06 puts the conduction bottom at zone-boundary point k = (0.5, 0, −0.5), so the electrons' masses may differ from these.", "The gap of these bands, 0.34 eV, is well under HSE06's, 0.66, so their edges may be other states than the real ones, or have other shapes.", "The conduction band may be cerium's 4f, which r²SCAN misplaces.", "The remaining notes are on the crystal's structure and ground state.", "One compound that might be among its lowest competing phases, Ce₁₀C₄I₁₅ (structure by analogy, space group P-1, with 29 atoms in its primitive cell), went uncalculated, so the energy above the hull may be too low.", "The magnetic order is undecided, since the lowest states are too close to rank with confidence.", "The gap depends on the order: in r²SCAN+U and on the same k-points, another state, with a net moment of 1.0 μB per formula unit, has a gap that is 0.08 eV narrower."]}, "run_times": {"this_property": ["r²SCAN+U single point with band energies, 6 runs (18 atoms, 80 k-points, spin-polarised): from 9.8 min (bands at 50 k-points) to 22 min (bands at 320 k-points) on 16 vCPUs (AMD EPYC), summing to 97 min.", "BoltzTraP2, band interpolation and Boltzmann transport (18 atoms, 22 bands, 559 irreducible k-points): 12 s on 4 vCPUs (AMD EPYC).", "Together these used 26 vCPU-hours."]}}